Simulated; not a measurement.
{"formula": "Na2Ni2B12O21", "space_group": "C2/c", "property": "magnetic ordering temperature, exchange couplings and magnons", "method": {"name": "r²SCAN+U (U = 2.4 eV on Ni) fit to collinear orders' energies, with a classical Monte Carlo", "program": "The DFT code and UppASD 6.0.2", "known_error": "On oxides and fluorides with a U it was mostly too low, and came within a quarter of the measured ordering temperature for 7 of 9 in our first test but only 1 of 11 in a second, where it gave 0.1 to 2 times the measured one, and it was far too high for a ferromagnetic iodide."}, "notes": ["These values belong to the calculated collinear order, which may well not be the real one, and another order would have others.", "The couplings are from the energies of collinear orders, with the relaxed crystal held. 11 runs were made, in cells of up to 148 atoms. The k-meshes have 8 to 24 points.", "The model leaves out anisotropy, which can hold a collinear order against a small gain.", "The Curie–Weiss temperature is much rougher than an ordering temperature, and can have the wrong sign where couplings compete.", "A coupling's neighbours are the number of such pairs that an atom of its first site has, on average.", "With the same couplings, quantum spins S would have mean-field and Curie–Weiss temperatures (S + 1)/S times as large as these classical ones.", "With a U the couplings and magnons may still be too strong. Classical spins order too low, which can hide that in the temperature.", "The remaining notes are on the crystal's structure and ground state.", "In our tests on oxides of divalent Mn or Ni, the gap in r²SCAN with a U was mostly too narrow, by up to 1.8 eV.", "r²SCAN+U can choose the wrong magnetic order, or give one to a crystal that really has none."], "caution": "Some of these results are doubtful; see the notes after them.", "values": {"neel_temperature_K": null, "mean_field_temperature_K": null, "curie_weiss_temperature_K": -4.9, "model_keeps_the_order": false, "magnon_bandwidth_meV": null, "mean_spins_with_what_they_induce_μB": {"Ni": 2.0}, "chief_couplings": [{"pair": "Ni–Ni", "distance_Å": 3.0, "neighbours": 1, "spins": "opposed", "J_meV": 0.43}, {"pair": "Ni–Ni", "distance_Å": 4.49, "neighbours": 2, "spins": "parallel", "J_meV": 0.08}, {"pair": "Ni–Ni", "distance_Å": 5.35, "neighbours": 1, "spins": "opposed", "J_meV": -1.85}]}, "structure": {"cell": {"a": 22.803, "b": 4.487, "c": 17.073, "beta": 123.91}, "sites": [["Na", "8f", 0.141, 0.049, 0.4906], ["Ni", "8f", 0.0475, 0.0061, 0.1057], ["B", "8f", 0.0142, 0.4576, 0.8273], ["B", "8f", 0.0552, 0.4907, 0.9927], ["B", "8f", 0.0879, 0.1495, 0.7981], ["B", "8f", 0.1652, 0.2466, 0.2944], ["B", "8f", 0.1604, 0.4717, 0.1557], ["B", "8f", 0.2461, 0.3707, 0.8184], ["O", "4e", 0, 0.3645, 0.25], ["O", "8f", 0.0266, 0.3609, 0.4069], ["O", "8f", 0.0387, 0.2072, 0.9959], ["O", "8f", 0.0485, 0.2377, 0.7054], ["O", "8f", 0.0771, 0.2673, 0.8622], ["O", "8f", 0.1034, 0.3569, 0.5753], ["O", "8f", 0.1323, 0.2672, 0.1985], ["O", "8f", 0.1435, 0.05, 0.3344], ["O", "8f", 0.1938, 0.2834, 0.1202], ["O", "8f", 0.2079, 0.3159, 0.7246], ["O", "8f", 0.2217, 0.4259, 0.3558]], "relaxed_in": "r²SCAN+U (U = 2.4 eV on Ni)", "starting_structure": "a measured one from the Crystallography Open Database"}, "ground_state": {"method": "r²SCAN+U", "program": "dft", "energy_above_hull_meV_per_atom": 0, "magnetic_order": "antiferromagnetic"}, "notes_on_the_results": {"notes": ["They are fitted to E = −Σ J e·e over pairs of unit vectors, so a positive J favours parallel spins. There are 5 couplings, out to 8.0 Å, which take in those of longer bonds. Of the couplings, 2 are too small to tell from none, and taken as none. The fit has no separate term for one bond within that reach, at 5.44 Å, so its coupling is either missing or taken in by others. The fit misses the energies by 0.02 meV per spin, where those energies span 2.3 meV per spin. One of the orders lies 0.28 meV per spin below the calculated order.", "All of one atom's couplings add up to: Ni +1.58 meV. In such a sum each counts as positive where it favours this order. In the model, parallel spins lie 1.4 meV per spin above this order, with the structure held.", "Cooled in UppASD, the model ends in a spiral or canted state, 0.27 meV per spin below this order. That gain is 25.7% of the cooled state's energy. In that state the Ni–Ni pairs at 3.00 Å that are opposed in this order have a mean cosine of +1.00, and the Ni–Ni pairs at 4.49 Å that are parallel in this order have a mean cosine of −1.00.", "In a classical Monte Carlo (UppASD) it is disordered even at a twenty-fifth of the 8.2 K of mean field, so no ordering temperature or magnons are given. Its couplings of over a twentieth of the strongest join the spins only into chains."]}, "run_times": {"this_property": ["r²SCAN+U single point, 11 runs (spin-polarised): from 16 s (74 atoms, 24 k-points) to 46 s (148 atoms, 8 k-points) on 16 vCPUs (AMD EPYC), summing to 6.7 min.", "UppASD, classical Heisenberg Monte Carlo temperature scan with the model's ground state (4 spins and 8 couplings per cell, supercells of some thousands of spins): 43 s on 16 vCPUs (AMD EPYC).", "Together these used 2.0 vCPU-hours."]}}